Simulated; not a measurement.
{"formula": "FrRh5S8", "space_group": "C2/m", "property": "band gap", "method": {"name": "HSE06, without phonons or spin–orbit coupling, but for the values that name the coupling", "program": "dft", "known_error": "In our tests on 13 compounds of Ru, Rh or Os without moments, to which it gave under 2.3 eV, HSE06's gap was always wider than the measured one, by 0.35 eV on average."}, "notes": ["HSE06's band edges were sought on its k-mesh, at points where the ground state's bands lie at or near their edges, and where its own levels pointed to a narrower gap. So a place that symmetry doesn't fix is usually taken from those bands, and is only rough.", "The change that spin–orbit coupling makes to the gap is from HSE06 made self-consistent with it.", "Coordinates of k are in the reciprocal axes of the conventional cell.", "The remaining notes are on the crystal's structure and ground state.", "Nearly all the compounds of Fr from which the hull is built are copies of like elements' compounds, so a missing competing phase is likelier than usual."], "structure": {"cell": {"a": 18.191, "b": 3.539, "c": 8.701, "beta": 105.49}, "sites": [["Fr", "2a", 0, 0, 0], ["Rh", "2d", 0, 0.5, 0.5], ["Rh", "4i", 0.1604, 0, 0.4747], ["Rh", "4i", 0.2031, 0, 0.8291], ["S", "4i", 0.0775, 0, 0.6354], ["S", "4i", 0.2617, 0, 0.344], ["S", "4i", 0.3224, 0, 0.0163], ["S", "4i", 0.4108, 0, 0.6592]], "relaxed_in": "r²SCAN", "starting_structure": "a guess, made by putting other elements into another crystal's structure, with its cell estimated from like compounds, by learned potentials and a fit to DFT's volumes"}, "values": {"band_gap_eV": 1.37, "gap_type": "indirect", "valence_top_at": "zone-boundary point k = (1, 0, −0.5)", "conduction_bottom_at": "near k = (0.33, 0.38, 0.33)", "least_direct_gap_eV": 1.71, "least_direct_gap_at": "near k = (0.33, 0.2, 0.33)", "band_gap_with_spin_orbit_eV": 1.37, "least_direct_gap_with_spin_orbit_eV": 1.69}, "ground_state": {"method": "r²SCAN", "program": "dft", "energy_above_hull_meV_per_atom": 0, "band_gap_eV": 0.63, "band_gap_with_spin_orbit_eV": 0.63, "magnetic_order": "none"}, "run_times": {"this_property": ["HSE06 single point with band energies (14 atoms, 60 k-points, bands at 8 k-points): 18 s on 32 vCPUs (AMD EPYC).", "HSE06 single point with band energies (14 atoms, 15 k-points, bands at 3 k-points): 13 s on 16 vCPUs (AMD EPYC).", "HSE06+SOC single point with band energies (14 atoms, 15 k-points, bands at 3 k-points): 3.1 min on 32 vCPUs (AMD EPYC).", "Together these used 1.9 vCPU-hours."]}}